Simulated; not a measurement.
{"formula": "Rb3BiNp2Te6", "space_group": "C2/m", "property": "relaxed structure and formation energy", "method": {"name": "r²SCAN+rVV10", "program": "dft", "known_error": "On compounds of Pa to Cm in our tests, with or without rVV10, it missed over 50 measured formation enthalpies by 0.07 to 0.08 eV per atom and 147 volumes by 2.2% on average."}, "notes": ["A learned potential took the relaxation's first steps, and DFT finished it. No distortion of lower symmetry was looked for, except any that an order of spins or orbitals brings, so the crystal may be unstable against one.", "The values with spin–orbit coupling rest on a further run, with no atom moved and the spins started along c. All the others leave it out. With Pa to Cm we haven't tested the coupling's effect on the formation energy against measurement, and it can differ much between functionals and between programs.", "The hull is built from a list of measured and predicted phases of these elements, in the same method. Most of those were relaxed by a learned potential and then loosely by DFT, which in a few left the potential's cell as it was.", "In our tests the cohesive energies of Th to Cm missed by up to 1 eV per atom.", "Without spin–orbit coupling, which lowers free atoms of Tl, Pb, Bi and Po, the cohesive energy is too high.", "A label such as Rb1 counts that element's sites, in the structure's order.", "The formation energy is relative to bcc Rb, rhombohedral Bi, α-Np and trigonal Te.", "Our list of phases has no other structure of this formula, so none was compared.", "A partly filled 5f shell has several states in r²SCAN, and a calculation can end in one that is up to 0.1 eV per atom above the lowest, with another gap and another ranking of the magnetic orders.", "The moments on neptunium are the spins alone, without the orbital moment, which opposes the spin and is usually as large or larger. The real moments on neptunium, and their order, may be quite different, or they may vanish.", "Neptunium has no stable isotope, so this crystal is radioactive.", "Its gap is called direct or indirect in the zone of the magnetic cell, which is twice as large as the crystal's primitive cell and folds its bands.", "Its band edges weren't searched for again with spin–orbit coupling, so its gap with that may be too wide. Its two gaps alone don't show whether spin–orbit coupling has inverted the bands.", "With moments on an open 5f shell, the gap in r²SCAN+rVV10 was typically one to two thirds of HSE06's in our tests, both without spin–orbit coupling, which may narrow them.", "With spin–orbit coupling a gap in r²SCAN+rVV10 is usually too narrow, unless the bands are inverted, so it needn't be nearer the real one than the gap without.", "r²SCAN+rVV10 can choose the wrong magnetic order, or give one to a crystal that really has none."], "caution": "Some of these results are doubtful; see the notes after them.", "values": {"formation_energy_eV_per_atom": -1.191, "energy_above_hull_meV_per_atom": 6, "cohesive_energy_eV_per_atom": 3.68, "band_gap_eV": 1.49, "gap_is_direct": false, "least_direct_gap_eV": 1.56, "density_g_per_cm3": 6.09, "volume_Å3_per_atom": 38.75, "magnetic_order": "antiferromagnetic", "kind_of_order_is_decided_in_this_method": true, "net_moment_μB_per_formula_unit": 0.0, "formation_energy_with_spin_orbit_eV_per_atom": -1.13, "band_gap_with_spin_orbit_eV": 0.85, "dimensions_of_bonding": 3, "is_polar": false, "nearest_neighbours_Å": {"Bi–Te": 3.17, "Np–Te": 3.18, "Rb–Te": 3.63}, "neighbours": {"Rb1": "6 Te (4 at 3.63 and 2 at 3.64 Å) [RbTe₆ octahedron, angles 79 to 101°]", "Rb2": "6 Te (4 at 3.63 and 2 at 3.64 Å) [RbTe₆ octahedron, angles 78 to 102°]", "Bi": "6 Te at 3.17 Å [BiTe₆ octahedron, angles 87 to 93°]", "Np": "6 Te (4 at 3.18 and 2 at 3.19 Å) [NpTe₆ octahedron, angles 86 to 93°]", "Te1": "1 Bi at 3.17 Å, 2 Np at 3.18 Å and 3 Rb (2 at 3.63 and 1 at 3.64 Å)", "Te2": "1 Bi at 3.17 Å, 2 Np at 3.18 and 3.19 Å and 3 Rb (2 at 3.63 and 1 at 3.64 Å)"}, "lowest_mixture_of_other_formulas": [{"formula": "RbNpTe2", "space_group": "R-3m", "share_of_atoms": 0.667, "formation_energy_eV_per_atom": -1.432, "structure_is_from": "Alexandria"}, {"formula": "RbBiTe2", "space_group": "R-3m", "share_of_atoms": 0.333, "formation_energy_eV_per_atom": -0.727, "structure_is_by_analogy": true}], "energy_above_that_mixture_meV_per_atom": 6}, "structure": {"cell": {"a": 7.967, "b": 13.865, "c": 8.836, "beta": 107.67}, "sites": [["Rb", "2a", 0, 0, 0], ["Rb", "4g", 0, 0.3332, 0], ["Bi", "2d", 0, 0.5, 0.5], ["Np", "4h", 0, 0.1662, 0.5], ["Te", "4i", 0.2364, 0, 0.706], ["Te", "8j", 0.2344, 0.3341, 0.7057]], "relaxed_in": "r²SCAN+rVV10", "before_relaxation": {"source": "a calculated one from the Alexandria database", "space_group": "C2/m", "cell": {"a": 8.024, "b": 13.897, "c": 8.925, "beta": 107.4}, "sites": [["Rb", "2a", 0, 0, 0], ["Rb", "4g", 0, 0.3355, 0], ["Bi", "2d", 0, 0.5, 0.5], ["Np", "4h", 0, 0.167, 0.5], ["Te", "4i", 0.2289, 0, 0.7002], ["Te", "8j", 0.2358, 0.3313, 0.701]]}}, "notes_on_the_results": {"notes": ["Through its 6 Te, Bi shares edges with 6 Np. Through its 6 Te, Np shares edges with 3 Bi and 3 Np. That count leaves out Rb.", "In its magnetic order, a distortion strains the crystal by up to 0.5% and shifts atoms by up to 0.01 Å, which is averaged out in the structure that is given."]}, "run_times": {"relaxation_and_ground_state": ["The learned potential PET-OMat, first guess at the structure, which DFT may not use (12 atoms): 10 s on 4 vCPUs (AMD EPYC).", "r²SCAN+rVV10 single point, 6 runs (12 atoms, spin-polarised): from 64 s (18 k-points, light settings) to 17 min (3×3×3 k-mesh) on 4 vCPUs (Intel Xeon), summing to 23 min.", "r²SCAN+rVV10 single point, 11 runs (24 atoms, spin-polarised): from 15 s (8 k-points, light settings) to 9.4 min (48 k-points) on 16 vCPUs, summing to 17 min.", "r²SCAN+rVV10 single point (24 atoms, 48 k-points, spin-polarised): 12 min on 32 vCPUs (Intel Xeon).", "r²SCAN+rVV10 relaxation, with its SCF unconverged, 2 runs (12 atoms, spin-polarised): 76 s (3×3×3 k-mesh) and 9.8 min (100 k-points, 3 steps) on 16 vCPUs.", "r²SCAN+rVV10 relaxation, 6 runs (spin-polarised): from 6.6 min (24 atoms, 12 k-points, 6 steps) to 25 min (12 atoms, 3×3×3 k-mesh, 7 steps) on 16 vCPUs (Intel Xeon), summing to 81 min.", "r²SCAN+rVV10 relaxation, 4 runs (spin-polarised): from 12 min (24 atoms, 48 k-points, 2 steps) to 17 min (24 atoms, 12 k-points, 6 steps) on 32 vCPUs (Intel Xeon), summing to 57 min.", "r²SCAN+rVV10 single point with band energies, 4 runs (24 atoms, spin-polarised): from 7.8 min (8 k-points, bands at 14 k-points) to 12 min (64 k-points, bands at 76 k-points) on 16 vCPUs (Intel Xeon), summing to 38 min.", "r²SCAN+rVV10+SOC single point with band energies (24 atoms, 8 k-points, bands at 14 k-points): 2.1 h on 16 vCPUs (Intel Xeon).", "Together these used 112 vCPU-hours."]}}